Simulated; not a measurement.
{"formula": "TiFe", "space_group": "Pm-3m", "property": "relaxed structure and ground state", "method": {"name": "r²SCAN", "program": "dft", "in_general": "The crystal is relaxed with density functional theory in a plane-wave PAW code, using r²SCAN, a meta-GGA functional, with spin. DFT starts from a learned potential's guess (PET-MAD or PET-OMat) where that lies near the starting structure, and from the starting structure too where the guess goes far. A few collinear magnetic orders are tried wherever a moment survives, and the relaxation keeps the starting symmetry unless such an order lowers it. All this is at 0 K, for perfectly ordered crystals, without zero-point energy, spin–orbit coupling, a Hubbard U or long-range dispersion forces.", "caveats": ["r²SCAN puts the magnetic metals Cr, Fe and Co too low in energy beside many of their compounds, so one that has been made can seem unstable, most of all where that element is among its competing phases. In our tests, the formation energies of CoSb, Co₂P, Zr₂Co, HfCo₂, FeGe, FeSi and Cr₃Si lay about 0.1 to 0.2 eV per atom above measured ones, but those of Pt's alloys with Cr or Fe (CrPt₃, FePt, FePt₃ and Fe₃Pt) lay about as far below."]}, "notes": ["r²SCAN puts the magnetic metals Cr, Fe and Co too low in energy beside many of their compounds, so one that has been made can seem unstable, most of all where that element is among its competing phases. In our tests, the formation energies of CoSb, Co₂P, Zr₂Co, HfCo₂, FeGe, FeSi and Cr₃Si lay about 0.1 to 0.2 eV per atom above measured ones, but those of Pt's alloys with Cr or Fe (CrPt₃, FePt, FePt₃ and Fe₃Pt) lay about as far below."], "values": {"volume_Å3_per_atom": 12.68, "density_g_per_cm3": 6.79, "formation_energy_eV_per_atom": -0.228, "cohesive_energy_eV_per_atom": 4.9, "band_gap_eV": 0.0, "magnetic_order": "none"}, "structure": {"cell": {"a": 2.938}, "sites": [["Ti", "1a", 0, 0, 0], ["Fe", "1b", 0.5, 0.5, 0.5]], "relaxed_in": "r²SCAN", "starting_structure": "a measured one from the Crystallography Open Database", "before_relaxation": {"space_group": "Pm-3m", "cell": {"a": 2.976}, "sites": [["Ti", "1a", 0, 0, 0], ["Fe", "1b", 0.5, 0.5, 0.5]]}}, "measured": ["Measured at an unlisted temperature: a = 2.976 Å (Ray et al., Metallurgical Transactions 3, 627, 1972; COD 1522778). The relaxed volume is 3.8% smaller."], "notes_on_the_results": {"notes": ["Relaxed TiFe: space group Pm-3m, 2 atoms in the primitive cell, 12.68 Å³ per atom, 6.79 g/cm³", "Neighbours: Ti has 8 Fe at 2.54 Å and 6 Ti at 2.94 Å. Fe has 8 Ti at 2.54 Å and 6 Fe at 2.94 Å.", "Formation energy: −0.228 eV per atom, from ω-Ti (space group P6/mmm, lower in r²SCAN than its usual form) and ferromagnetic bcc Fe (space group Im-3m).", "Cohesive energy: 4.90 eV per atom, from free atoms. The elements' own are Ti 4.68, Fe 4.67. The calculated values leave out spin–orbit coupling.", "Magnetism: no moments. No lower state came from starting with parallel or opposed spins.", "Band gap (r²SCAN): none, so it is a metal. Its electrons could fill whole bands, but these overlap the next by at least 1.34 eV. The density of states at the Fermi level, averaged over about 0.1 eV, is 0.19 per eV per atom."]}, "run_times": {"this_calculation": ["r²SCAN single point, 13 runs: from 6 s (4 atoms, 10×10×10 k-mesh, spin-polarised, light settings) to 38 s (4 atoms, 1,024 k-points, spin-polarised, light settings) on 4 vCPUs (Intel Xeon), summing to 3.9 min.", "r²SCAN relaxation, 5 runs (2 atoms): from 5 s (3,456 k-points, 3 steps) to 91 s (3,456 k-points, spin-polarised, 7 steps) on 4 vCPUs (Intel Xeon), summing to 4.1 min.", "r²SCAN single point with band energies (2 atoms, 13×13×13 k-mesh, bands at 288 k-points): 3 s on 4 vCPUs (Intel Xeon).", "Together these used 32 vCPU-minutes."]}}